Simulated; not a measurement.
{"formula": "V2CrPd", "space_group": "P4/mmm", "property": "magnetic moments under pressure", "method": {"name": "r²SCAN, from cells of slightly less and more volume with the shape and atoms relaxed, at 0 K", "program": "dft", "known_error": "In our tests of r²SCAN on three strongly magnetic metals, the net moment's fall with pressure was within 12% of the measured one in two of them, but three times too small in YFe₂, and in 29 crystals whose d ln m/d ln V was 1 or more, another meta-GGA found no magnetic order in half, and typically differed by a factor of two in the rest."}, "notes": ["r²SCAN can give V, Cr or Mn moments that are too large, or that the real metal lacks, and may then make it far too soft. In one test, on ten metals in which a third or more of the atoms were of those elements and had at least 1 μB, three bulk moduli were 24 to 43% below the measured ones, and the rest within 18%.", "The remaining notes are on the crystal's structure and ground state.", "r²SCAN puts the magnetic metals Cr, Fe and Co too low in energy beside many of their compounds, so one that has been made can seem unstable, most of all where that element is among its competing phases.", "r²SCAN can give a metal moments that are too large, or that the real one lacks, and can choose the wrong order.", "r²SCAN's large moments on V made several metals' volumes over 5% too large in our tests."], "values": {"log_moment_slope_with_log_volume": 2.99, "hydrostatic_bulk_modulus_GPa": 143}, "structure": {"cell": {"a": 3.009, "c": 6.059}, "sites": [["V", "2g", 0, 0, 0.229], ["Cr", "1c", 0.5, 0.5, 0], ["Pd", "1d", 0.5, 0.5, 0.5]], "relaxed_in": "r²SCAN", "starting_structure": "a calculated one from the Alexandria database"}, "ground_state": {"method": "r²SCAN", "program": "dft", "energy_above_hull_meV_per_atom": 76, "magnetic_order": "ferrimagnetic"}, "notes_on_the_results": {"notes": ["With 2% less and more volume (steps of 0.02 in ln V), and the shape and atoms relaxed, in the same magnetic order, the pressure changes by +2.99 and −2.72 GPa, which is a bulk modulus of 143 GPa. Each 1% of volume changes a by 0.35% and c by 0.30%.", "The integral of the spin density's size, which is 1.37 μB per atom, changes by −6.17% when squeezed and by +5.80% when stretched, so d ln m/d ln V is 2.99. The net moment changes by −0.042 and +0.035 μB per formula unit."]}, "run_times": {"this_property": ["r²SCAN relaxation in a fixed cell, 7 runs (4 atoms, 3,872 k-points, spin-polarised): from 10 s to 17 s (both of those: 3 steps) on 16 vCPUs (AMD EPYC), summing to 87 s."]}}